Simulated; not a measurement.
{"formula": "ZnInGaO4", "space_group": "R3m", "property": "point defect", "of": {"defect": "Sr on Zn's site"}, "method": {"name": "r²SCAN supercell at one k-point, searched from several starting structures in PBEsol, corrected for its size, and set against HSE06's band edges", "program": "VASP 6.6.1, with our DFT code for the band edges and the permittivity, and pydefect 0.10.1 for the correction", "known_error": "This sort of defect wasn't checked systematically, but donors' levels deeper than 0.1 eV were 0.4 eV from measured ones on average, and anion vacancies' 0.6 eV; formation energies were 0.5 eV off for Schottky and Frenkel pairs, nearly all in halides, and a like calculation of neutral oxygen vacancies was 0.8 eV off."}, "notes": ["Charges from +2 to −2 were calculated, in a supercell of 63 atoms whose images lie 9.9 Å apart. There, at one mean-value k-point, away from Γ, VASP relaxed 20 defect structures with PBEsol, and then, with r²SCAN, the best at each charge that the defect held. A relaxation stops, often at its first step in the second functional, once it is predicted to gain under 4 meV more in the first or 8 meV in the second, and that gain is counted. One that runs out of steps may have up to 50 meV left. The size correction (after Kumagai and Oba) uses a static permittivity of 9.4 to 13.0 by axis.", "An electron that might trap itself beside it wasn't sought. Only the nearest neighbours are listed, so longer bonds may be left out.", "The remaining notes are on the crystal's structure and ground state.", "The gap of an oxide of Zn, Cd, In or tetravalent Sn in r²SCAN is often half the real one."], "caution": "Some of these results are doubtful; see the notes after them.", "values": {"stable_charges": null, "transition_levels": null, "formation_energy_with_fermi_level_at_valence_band_top_eV": null, "formation_energy_with_fermi_level_in_mid_gap_eV": null}, "structure": {"cell": {"a": 3.311, "c": 25.764}, "sites": [["Zn", "3a", 0, 0, 0], ["In", "3a", 0, 0, 0.2157], ["Ga", "3a", 0, 0, 0.4316], ["O", "3a", 0, 0, 0.0977], ["O", "3a", 0, 0, 0.3553], ["O", "3a", 0, 0, 0.5074], ["O", "3a", 0, 0, 0.9235]], "relaxed_in": "r²SCAN", "starting_structure": "a calculated one from the Materials Project"}, "ground_state": {"method": "r²SCAN", "program": "our DFT code", "energy_above_hull_meV_per_atom": 22, "magnetic_order": "none"}, "notes_on_the_results": {"notes": ["The band edges are HSE06's, by our DFT code, 3.0 eV apart. Aligned by the mean electrostatic potential, HSE06's valence-band top lies 0.96 eV below r²SCAN's, and its conduction-band bottom 0.29 eV above r²SCAN's, whose gap is 1.76 eV with the supercell's settings. Unless it is said below, a deep level stays put while those edges move, so its depth changes by that edge's shift.", "The defect's levels aren't settled, since the search for a trapped hole found only one that has at most a quarter of its orbital on any one atom, and whose depth this method can't give. Such a carrier can still be a small polaron that one atom shares with its neighbours. By r²SCAN or r²SCAN+rVV10, with the self-interaction taken out, most that we examined had over two thirds of their orbital on seven atoms.", "What follows is what came out all the same, and none of it is settled. The states that are counted give no level in the gap.", "At a charge of 0, it has 5 O at 2.25 to 2.53 Å, where Zn had 5 O at 1.97 to 2.52 Å.", "At a charge of +2 it can rearrange, but the best such structure that was found misses being stable by 0.20 eV where it comes nearest: it has 5 O at 2.26 to 2.71 Å, where Zn had 5 O at 1.97 to 2.52 Å, and lies 1.1 Å off the site, and 2 O atoms have moved 0.8 to 1.0 Å off their sites, and two O have formed a bond of 1.53 Å.", "Formation energy, not settled: 1.70 eV with the Fermi level in mid-gap (1.70 eV at the valence-band top and 1.70 eV at the conduction-band bottom), under the conditions of growth that favour the defect most, with chemical potentials, counted from the elements at 0 K, of −5.34 eV for Sr and −2.17 eV for Zn, in equilibrium with solid In₂O₃ from the Materials Project, solid ZnO from the Materials Project and solid SrIn₂O₄ from the Materials Project. These energies put the crystal 22 meV per atom above its competing phases of other formulas, which is within the functional's error, so it is taken as level with them, which narrows the chemical potentials' range or fixes them.", "These further numbers aren't settled. At a charge of +1 the search for a trapped hole found one that is bound by 0.38 eV, but only 24% of it lies on its leading atom. The distortion that traps the hole costs 0.45 eV, so that its light would peak at 2.17 eV.", "No functional gave this defect settled charges or levels, so there are none to compare.", "Across a series of dopants on Zn's site in this crystal, r²SCAN, HSE06 and DD-RSH-CAM mostly agree on the trend of the levels that all three give as values. Among 15 dopants, 74 pairs of those levels have the same charges and lie at least 5% of the gap apart in some functional, and all three put 62 of these pairs in the same order. That leaves out any level that one of them doesn't settle, on which they may agree less. On whether a dopant can turn positive, negative, both or neither anywhere in the gap, they agree for 13 of the 15 whose stable charges all three give."]}, "run_times": {"this_property": ["Our DFT code, r²SCAN single point (7 atoms, 121 k-points): 4 s on 4 vCPUs (AMD EPYC).", "Our DFT code, HSE06 single point with band energies (7 atoms, 121 k-points, bands at 3 k-points): 31 s on 16 vCPUs (AMD EPYC).", "Our DFT code, r²SCAN single point with band energies (7 atoms, 432 k-points, bands at 4 k-points): 5 s on 4 vCPUs (AMD EPYC).", "Our DFT code, r²SCAN DFPT Γ-point phonons, permittivity and Born charges with their ground state (7 atoms, 256 k-points, further k-points of its own for the field's response): 15 s on 16 vCPUs (AMD EPYC).", "pydefect, finite-size charge corrections, 24 runs: 1 to 5 s each on 4 vCPUs, summing to 65 s.", "Its runs, timed or not, include those on the perfect crystal, and any on an element, but not those behind its hull of competing phases."]}}